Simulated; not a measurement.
{"formula": "TlIn2AcBr6", "space_group": "R3", "property": "Bader charges", "method": {"name": "r²SCAN+rVV10, with Bader's analysis of the density", "program": "our DFT code", "known_error": "In our tests on over 100 crystals, our DFT code's and VASP's mean charges of an element differed by 0.01 e in the median, and by about 0.3 e at most, in perchlorates, where our DFT code's match a calculation with all the electrons."}, "notes": ["A Bader charge is not an oxidation state: in a salt it's usually smaller, and in an alloy it also counts how the atoms share the space.", "Our own script averages the atoms' charges, and gives any maximum of the density on a bond between two like atoms of a non-metal or metalloid to those atoms.", "The values leave out spin–orbit coupling.", "The remaining notes are on the crystal's structure and ground state.", "Without spin–orbit coupling, the gap in r²SCAN+rVV10 of a halide of Tl or Pb is typically about 10% too narrow.", "With spin–orbit coupling a gap in r²SCAN+rVV10 is usually too narrow, so it needn't be nearer the real one than the gap without."], "caution": "The crystal's structure or ground state is in some doubt; see the notes after the results.", "structure": {"cell": {"a": 8.539, "c": 17.104}, "sites": [["Tl", "3a", 0, 0, 0], ["In", "3a", 0, 0, 0.2595], ["In", "3a", 0, 0, 0.7815], ["Ac", "3a", 0, 0, 0.5321], ["Br", "9b", -0.0045, 0.2572, 0.6546], ["Br", "9b", 0.0322, 0.6233, 0.8042]], "relaxed_in": "r²SCAN+rVV10", "starting_structure": "a calculated one from the Alexandria database"}, "values": {"mean_charges_e": {"Tl": 0.69, "In": 0.73, "Ac": 2.16, "Br": -0.72}, "mean_basin_volumes_Å3": {"Tl": 33.2, "In": 32.7, "Ac": 26.8, "Br": 39.0}}, "ground_state": {"method": "r²SCAN+rVV10", "program": "our DFT code", "energy_above_hull_meV_per_atom": 104, "magnetic_order": "none"}, "notes_on_the_results": {"notes": ["The remaining notes are on the crystal's structure and ground state.", "The crystal's relaxation moved far from the starting structure."]}, "run_times": {"this_property": ["Our DFT code, r²SCAN+rVV10 single point with Bader charges (10 atoms, 5×5×5 k-mesh): 67 s on 4 vCPUs (Intel Xeon)."]}}